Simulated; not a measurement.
{"formula": "V4O7", "space_group": "P-1", "property": "an insulator's band gap by Slater's half-occupation idea, a semilocal stand-in for GW", "method": {"name": "the DFT-1/2 method, starting from the crystal as relaxed in r²SCAN+U (U = 1 eV on V)", "program": "VASP 6.6.1; Quantum ESPRESSO 7.5 for the free atoms' tabulated potentials", "in_general": "Ferreira, Marques and Teles's method (2008) adds to PBEsol the change in an atom's potential on losing half an electron, cut off to give the widest gap. It is self-consistent, without spin–orbit coupling. Against Tran and Blaha's measured gaps (2017), ours average 0.3 eV too wide for 32 semiconductors (at worst 1.0), and too narrow for five wide-gap oxides (0.5), seven wide-gap halides (1.0), and copper(I) oxide and halides (0.9). Quantum ESPRESSO's atomic code gives that change in the potential, and VASP the levels. Our own scripts trim the change, add it to the PAW data, choose the shells and radii, and find the band edges.", "caveats": ["The method is poor for magnets. In our tests the gaps of Fe₂O₃, MnO and NiO lay 0.6, 1.6 and 3.3 eV under the measured ones, Cr₂O₃'s wasn't widened, and CoO's and EuO's stayed closed. Both spins have the same correction here, but Doumont, Tran and Blaha (2019) did little better on the first five with one that depends on the spin. It can also err the other way: ferromagnetic GdN got a least direct gap of 1.9 eV, for a measured optical gap of 0.9 (Trodahl et al., 2007)."]}, "notes": ["The method is poor for magnets. In our tests the gaps of Fe₂O₃, MnO and NiO lay 0.6, 1.6 and 3.3 eV under the measured ones, Cr₂O₃'s wasn't widened, and CoO's and EuO's stayed closed. Both spins have the same correction here, but Doumont, Tran and Blaha (2019) did little better on the first five with one that depends on the spin. It can also err the other way: ferromagnetic GdN got a least direct gap of 1.9 eV, for a measured optical gap of 0.9 (Trodahl et al., 2007)."], "structure": {"cell": {"a": 5.553, "b": 6.854, "c": 6.966, "alpha": 63.31, "beta": 71.54, "gamma": 76.48}, "sites": [["V", "2i", 0.193, 0.0972, 0.2565], ["V", "2i", 0.1868, 0.102, 0.7542], ["V", "2i", 0.2754, 0.6319, 0.5925], ["V", "2i", 0.2776, 0.6259, 0.0893], ["O", "2i", 0.03, 0.1689, 0.0155], ["O", "2i", 0.0852, 0.4001, 0.2513], ["O", "2i", 0.1656, 0.7726, 0.302], ["O", "2i", 0.2008, 0.944, 0.5727], ["O", "2i", 0.3576, 0.3294, 0.5929], ["O", "2i", 0.4041, 0.525, 0.8496], ["O", "2i", 0.4528, 0.8902, 0.8708]], "relaxed_in": "r²SCAN+U (U = 1 eV on V)", "starting_structure": "a measured one from the Crystallography Open Database"}, "values": {"band_gap_in_PBEsol-1/2_in_eV": null, "excess_of_the_least_direct_gap_over_the_band_gap_in_PBEsol-1/2_in_eV": null}, "notes_on_the_results": {"notes": ["Band gap in PBEsol-1/2, by VASP, on the structure and in the magnetic order that r²SCAN+U gave: not settled, since it ended without a gap, and its open shell may be in other orbitals than the ground state's: it began from free atoms.", "Moments within atomic spheres in PBEsol-1/2: V 0.95 to 1.36 μB (r²SCAN+U has 0.89 to 1.43)."]}, "run_times": {"this_calculation": ["VASP, PBEsol-1/2 ground state and band-edge search, with the coarser runs that choose the correction (22 atoms, 96 k-points, spin-polarised): 4.0 h on 16 vCPUs (AMD EPYC)."]}}